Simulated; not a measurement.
{"formula": "FeCrTeO6", "space_group": "P4_2nm", "property": "lattice thermal conductivity", "of": {"temperature_K": 300}, "method": {"name": "the phonons' Boltzmann equation with three-phonon, four-phonon and isotope scattering but none by spins, and wave-like tunnelling between branches, on forces from r²SCAN+U", "program": "The DFT code, phono3py 4.13 and FourPhonon 1.3, with our own scripts for the force constants", "known_error": "In our test of r²SCAN near 300 K on 44 crystals that are bonded in three dimensions, it lay typically 13% above single crystals' measured values and 50% above polycrystals', and one in ten was off by a factor of 2. None of those was a metal or a magnet, or held hydrogen."}, "notes": ["The conductivity is a mean over directions, for the perfect lattice as it is at 0 K, whether or not that survives to this temperature.", "The force constants were fitted to the forces in 78 randomly displaced supercells, with Born charges found by perturbation theory with PBEsol+U, on the crystal as relaxed in that, with a U of 2.8 eV on Cr and 3.5 eV on Fe.", "The forces are those of the ferrimagnetic state that was calculated, at 0 K. Heat that the spins carry is left out, and so is their scattering of phonons. That scattering would lower the lattice's part, above all where the spins are disordered. In our test at 300 K, MnF₂, MnO and MnTe, and NiO and Fe₂O₃ with a U, came out at 0.7 to 1.4 times their measured conductivities, but Cr₂O₃ at 3.4 times.", "The strongest bonds set the cubic forces' share, which says little of a loosely held atom.", "The carriers' medians are weighted by the heat that each mode carries, and that of the free path needn't be the product of the other two. These medians follow whichever modes still carry the heat, so more scattering can raise them.", "Branches are counted from the lowest at each wavevector.", "The phonons' mesh has 405 wavevectors, and a listed mode's share of the heat is that of all its equivalent wavevectors together. The modes nearest Γ also stand for the longer waves that the mesh misses, so their shares, and those of the lowest frequencies, depend on the mesh.", "Tunnelling between branches is in the conductivity, and is left out of the shares of the heat and of the medians.", "The grains' walls are taken to scatter every phonon. The values by axis within one grain include tunnelling.", "The crystal is taken as perfectly ordered, and any mixing of its elements on one kind of site, as in a solid solution, would usually lower the conductivity, and greatly if their masses differ widely.", "An element's sites are numbered in the order in which the structure lists them.", "The heat capacity and the diffusivity too are the vibrations' alone.", "Wavevectors q are in the reciprocal axes of the conventional cell.", "The values leave out spin–orbit coupling.", "The remaining notes are on the crystal's structure and ground state.", "In our tests on oxides, the gap in r²SCAN with a U missed measured ones by 0.5 eV on average, and was about as often too wide as too narrow.", "r²SCAN+U can choose the wrong magnetic order, or give one to a crystal that really has none."], "values": {"conductivity_W_per_m_K": 25, "conductivity_by_axis_W_per_m_K": {"a": 24, "b": 24, "c": 27}, "isotopically_pure_conductivity_W_per_m_K": 25, "conductivity_in_100_nm_grains_W_per_m_K": 12, "conductivity_by_axis_within_one_100_nm_grain_W_per_m_K": {"a": 12, "b": 12, "c": 12}, "frequency_below_which_heat_is_carried_in_100_nm_grains_cm-1": {"50%": 123, "90%": 269}, "percent_of_heat_by_the_lowest_three_branches_in_100_nm_grains": 58, "lattice_thermal_diffusivity_mm2_per_s": 8.9, "isochoric_heat_capacity_MJ_per_m3_K": 2.8, "heat_carriers": {"median_free_path_nm": 100, "median_speed_km_per_s": 4.2, "median_lifetime_ps": 20, "percent_of_heat_capacity_that_carries_half_the_heat": 0.91}, "frequency_below_which_heat_is_carried_cm-1": {"50%": 86, "90%": 180}, "percent_of_heat_by_frequency_cm-1": {"0 to 50": 19, "50 to 100": 38, "100 to 150": 26, "150 to 200": 7, "200 to 250": 3, "250 to 300": 3, "over 300": 3}, "percent_of_heat_by_branch": {"1": 34, "2": 20, "3": 21, "4": 5, "5": 6, "6": 2, "7 to 54": 11}, "modes_that_carry_the_most_heat": [{"branch": 3, "at": "q = (1/9, 0, 1/5)", "equivalent_wavevectors": 8, "frequency_cm-1": 86, "speed_km_per_s": 7.8, "lifetime_ps": 30, "percent_of_heat": 4.9}, {"branch": 1, "at": "q = (1/9, 0, 0)", "equivalent_wavevectors": 4, "frequency_cm-1": 36, "speed_km_per_s": 4.4, "lifetime_ps": 150, "percent_of_heat": 4.8}, {"branch": 3, "at": "q = (0, 0, 1/5)", "equivalent_wavevectors": 2, "frequency_cm-1": 63, "speed_km_per_s": 8.5, "lifetime_ps": 86, "percent_of_heat": 4.5}, {"branch": 3, "at": "q = (1/9, 0, 0)", "equivalent_wavevectors": 4, "frequency_cm-1": 55, "speed_km_per_s": 6.7, "lifetime_ps": 52, "percent_of_heat": 3.9}, {"branch": 1, "at": "q = (1/9, 1/9, 1/5)", "equivalent_wavevectors": 8, "frequency_cm-1": 46, "speed_km_per_s": 3.7, "lifetime_ps": 90, "percent_of_heat": 3.1}, {"branch": 1, "at": "q = (1/9, 0, 1/5)", "equivalent_wavevectors": 8, "frequency_cm-1": 44, "speed_km_per_s": 4.0, "lifetime_ps": 67, "percent_of_heat": 3.0}, {"branch": 2, "at": "q = (0, 0, 1/5)", "equivalent_wavevectors": 2, "frequency_cm-1": 33, "speed_km_per_s": 4.4, "lifetime_ps": 180, "percent_of_heat": 2.5}, {"branch": 1, "at": "q = (0, 0, 1/5)", "equivalent_wavevectors": 2, "frequency_cm-1": 33, "speed_km_per_s": 4.4, "lifetime_ps": 180, "percent_of_heat": 2.5}], "heat_capacity_weighted_anharmonic_linewidth_percent_of_frequency": 0.84, "cubic_forces_at_classical_thermal_displacements_percent_of_harmonic": 13, "four_phonon_percent_of_heat_carrying_phonons_scattering": 3, "tunnelling_percent_of_conductivity": 1}, "structure": {"cell": {"a": 4.592, "c": 9.066}, "sites": [["Fe", "2a", 0, 0, 0], ["Cr", "2a", 0, 0, 0.3295], ["Te", "2a", 0, 0, 0.6645], ["O", "4c", 0.1942, 0.1942, 0.8248], ["O", "4c", 0.202, 0.202, 0.1652], ["O", "4c", 0.1902, 0.1902, 0.5011]], "relaxed_in": "r²SCAN+U (U = 2.5 eV on Fe and 1 eV on Cr)", "starting_structure": "a calculated one from the Materials Project"}, "ground_state": {"method": "r²SCAN+U", "program": "dft", "energy_above_hull_meV_per_atom": 2, "magnetic_order": "ferrimagnetic"}, "notes_on_the_results": {"notes": ["The conductivity would be 3% higher without four-phonon scattering, and 1% higher in the relaxation-time approximation.", "Our own correction for the longest sound waves, which phono3py's mesh samples poorly, gives 15% of the conductivity.", "By the fitted force constants, the lowest optical mode at Γ is 123 cm⁻¹, moving the atoms mostly perpendicular to c, with 100% of its kinetic energy on O (40% on O2 and 30% on O1); and the lowest mode of the waves that double the cell, at Z, is 76 cm⁻¹, moving the atoms mostly perpendicular to c, with 42% of its kinetic energy on Te, 24% on O, 22% on Fe and 13% on Cr. A mode can be low because its atoms are heavy, so these shares needn't show which atom is held most loosely.", "A separate calculation of its harmonic spectrum, by frozen waves, found no imaginary mode at its own wavevectors."]}, "run_times": {"this_property": ["Drawing of randomly displaced supercells: 3 s on 4 vCPUs (AMD EPYC).", "r²SCAN+U single point, 82 runs (spin-polarised): from 19 s (54 atoms, 12 k-points) to 2.1 min (90 atoms, 3×3×3 k-mesh) on 16 vCPUs (AMD EPYC), summing to 53 min.", "PBEsol+U single point, 2 runs (18 atoms, spin-polarised): 13 s (75 k-points) and 24 s (192 k-points) on 4 vCPUs (AMD EPYC).", "PBEsol+U relaxation (18 atoms, 75 k-points, spin-polarised, 6 steps): 23 s on 4 vCPUs (AMD EPYC).", "PBEsol+U single point with band energies (18 atoms, 192 k-points, bands at 60 k-points, spin-polarised): 22 s on 16 vCPUs (AMD EPYC).", "PBEsol+U single point with band energies (18 atoms, 192 k-points, bands at 3 k-points, spin-polarised): 22 s on 4 vCPUs (AMD EPYC).", "PBEsol+U DFPT permittivity and Born charges with their ground state (18 atoms, 128 k-points, further k-points of its own for the field's response, spin-polarised): 44 s on 16 vCPUs (AMD EPYC).", "phono3py and FourPhonon, phonon Boltzmann transport with three-phonon scattering and randomly sampled four-phonon processes, after a fit of force constants to given forces (18 atoms, 405 three-phonon q-points): 3.0 min on 16 vCPUs (AMD EPYC).", "Together these used 15 vCPU-hours."]}}